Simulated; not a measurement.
{"formula": "GaAlN2", "space_group": "I-42d", "property": "point defect", "of": {"defect": "interstitial H"}, "method": {"name": "HSE06 supercell at one k-point, with the atoms held where r²SCAN left them after a search in PBEsol, and corrected for its size", "program": "VASP 6.6.1, with our DFT code for the band gap and the permittivities, and pydefect 0.10.1 for the correction", "known_error": "Hydrogen's levels were 0.09 eV from measured ones on average in eight semiconductors, though in wide gaps it came out deep where a shallow state is also seen."}, "notes": ["Charges from +1 to −1 were calculated, in a supercell of 80 atoms whose images lie 9.9 Å apart. There, at one mean-value k-point, away from Γ, VASP relaxed nine defect structures with PBEsol, and then, with r²SCAN, the best at each charge that the defect held. A relaxation stops, often at its first step in the second functional, once it is predicted to gain under 4 meV more in the first or 8 meV in the second, and that gain is counted. One that runs out of steps may have up to 50 meV left. The size correction (after Kumagai and Oba) uses a static permittivity of 8.9.", "Only its likeliest places were calculated, so a lower one may have been missed. Only the nearest neighbours are listed, so longer bonds may be left out.", "The remaining notes are on the crystal's structure and ground state.", "The gap in r²SCAN is typically 20 to 30% too narrow, by our tests."], "caution": "Some of these results are doubtful; see the notes after them.", "values": {"host_band_gap_eV": 4.23, "stable_charges": [1, -1], "transition_levels": [{"charges": "+1/-1", "above_valence_band_eV": 2.97, "below_conduction_band_eV": 1.26}]}, "structure": {"cell": {"a": 4.432, "c": 8.871}, "sites": [["Ga", "4a", 0, 0, 0], ["Al", "4b", 0, 0, 0.5], ["N", "8d", 0.2626, 0.25, 0.125]], "relaxed_in": "r²SCAN", "starting_structure": "a calculated one from the Alexandria database"}, "ground_state": {"method": "r²SCAN", "program": "our DFT code", "energy_above_hull_meV_per_atom": 14, "magnetic_order": "none"}, "notes_on_the_results": {"notes": ["VASP then ran HSE06 on four of the defect's structures and on the perfect cell, with the atoms held. Those are the states that were stable in r²SCAN or might become so, and the hybrid hasn't tested any other charge. The valence-band top is the perfect cell's highest level, moved by r²SCAN's step from its k-point to the true top, and the gap of 4.2 eV is HSE06's by our DFT code.", "As the Fermi level rises through the gap, the defect's charge goes from +1 to −1. (+1/−1) lies 2.97 eV above the valence-band top and 1.26 eV below the conduction-band bottom. It takes more than one electron at once (negative U), and there the charge 0 lies 0.98 eV higher.", "Counting from the valence-band top, the study from r²SCAN's energies, in the same gap, has (+1/−1) at 2.94 eV.", "At a charge of +1, it has 1 N at 1.05 Å. At a charge of −1, it has 2 Al at 1.79 Å and 2 Ga at 1.86 Å.", "HSE06 often makes so wide a gap too narrow, by a few tenths of an eV or, in the widest, by over 2 eV, so levels may lie further from one edge or both than is given, and one just inside the true gap may be missed.", "The remaining notes are on the crystal's structure and ground state.", "Another structure of this formula, one from the Materials Project in space group P3m1, lies 6 meV per atom below the crystal."]}, "run_times": {"this_property": ["Our DFT code, r²SCAN single point (8 atoms, 5×5×5 k-mesh): 5 s on 4 vCPUs (AMD EPYC).", "Our DFT code, HSE06 single point with band energies (8 atoms, 75 k-points, bands at 1 k-point): 14 s on 16 vCPUs (AMD EPYC).", "Our DFT code, r²SCAN single point with band energies (8 atoms, 245 k-points, bands at 4 k-points): 5 s on 4 vCPUs (AMD EPYC).", "Our DFT code, r²SCAN DFPT Γ-point phonons, permittivity and Born charges with their ground state (8 atoms, 5×5×5 k-mesh, further k-points of its own for the field's response): 22 s on 4 vCPUs (AMD EPYC).", "pydefect, finite-size charge corrections, 17 runs: 1 to 3 s each on 4 vCPUs, summing to 38 s.", "Its runs, timed or not, include those on the perfect crystal, and the semilocal search for the defect's structures."]}}